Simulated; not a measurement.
{"formula": "Ti3TeO8", "space_group": "P1", "property": "electronic permittivity and Born charges", "method": {"name": "HSE06 perturbation theory, with the ions held, on the structure from r²SCAN", "program": "dft", "known_error": "In our tests of HSE06 on 19 crystals without moments, the electronic permittivity was typically 2% from the measured one, and at worst 35% too low."}, "notes": ["The indices and the reflectance, at normal incidence, hold well below the gap and above the vibrations, and the polarisability is by Clausius and Mossotti's relation. A single permittivity is a mean over directions, and the single index and the reflectance follow from the mean electronic permittivity. The principal indices are listed lowest first, and the birefringence is their spread.", "Tensors have x along a and y in the plane of a and b, and a Born tensor is that of the atom at its site's listed position, with a row for each direction of the field. An element's sites are numbered in the structure's order.", "The structure's stability wasn't tested in HSE06.", "The values leave out spin–orbit coupling.", "The remaining notes are on the crystal's structure and ground state.", "In a wide-gap oxide of Ti, V, Nb, Ta, Mo or W, the gap in r²SCAN is typically 0 to 15% below the measured edge of absorption, by our tests."], "values": {"electronic_permittivity": 3.32, "refractive_index": 1.82, "principal_refractive_indices": [1.73, 1.794, 1.935], "birefringence": 0.206, "reflectance_below_the_gap": 0.085, "electronic_polarisability_Å3_per_formula_unit": 22.7, "electronic_permittivity_tensor": [[3.41, 0.28, 0.16], [0.28, 3.2, 0.18], [0.16, 0.18, 3.35]], "born_charges_e": [{"site": "Ti1", "mean": 4.74, "tensor": [[4.56, 0.46, 0.68], [0.43, 4.71, -0.4], [-1.01, 1.11, 4.96]]}, {"site": "Ti2", "mean": 4.5, "tensor": [[4.67, 0.08, 0.87], [0.52, 4.2, 1.32], [-0.78, -0.52, 4.64]]}, {"site": "Ti3", "mean": 4.62, "tensor": [[4.77, 0.57, -0.19], [0.03, 4.48, 0.72], [0.85, -0.31, 4.61]]}, {"site": "Te", "mean": 4.69, "tensor": [[5.39, 1.36, 0.13], [1.41, 4.32, -0.04], [2.0, 1.01, 4.37]]}, {"site": "O1", "mean": -2.31, "tensor": [[-1.3, -0.92, 0.51], [-1.32, -3.13, 1.8], [1.03, 1.82, -2.5]]}, {"site": "O2", "mean": -2.46, "tensor": [[-0.68, -0.5, -0.41], [0.16, -4.22, -2.18], [0.22, -2.31, -2.47]]}, {"site": "O3", "mean": -2.5, "tensor": [[-4.08, -0.13, -2.02], [-0.23, -0.84, -0.33], [-1.99, -0.3, -2.57]]}, {"site": "O4", "mean": -2.12, "tensor": [[-3.54, 0.52, 1.45], [0.19, -0.86, -0.16], [1.57, -0.53, -1.95]]}, {"site": "O5", "mean": -2.45, "tensor": [[-2.27, -1.11, -0.82], [-1.76, -2.82, -1.82], [-1.41, -1.71, -2.26]]}, {"site": "O6", "mean": -2.14, "tensor": [[-0.89, -0.04, 0.05], [0.74, -3.69, 1.47], [-0.72, 1.92, -1.85]]}, {"site": "O7", "mean": -2.27, "tensor": [[-3.51, 0.29, 1.71], [0.36, -0.77, -0.09], [2.08, -0.04, -2.53]]}, {"site": "O8", "mean": -2.31, "tensor": [[-3.12, -0.57, -1.98], [-0.53, -1.38, -0.29], [-1.83, -0.15, -2.44]]}]}, "structure": {"cell": {"a": 5.385, "b": 5.452, "c": 7.682, "alpha": 84.19, "beta": 85.38, "gamma": 76.59}, "sites": [["Ti", "1a", 0, 0, 0], ["Ti", "1a", 0.1795, 0.4974, 0.7524], ["Ti", "1a", 0.4777, 1.0038, 0.2561], ["Te", "1a", 0.7536, 0.4003, 0.4919], ["O", "1a", 0.0982, 0.1935, 0.8117], ["O", "1a", 0.0973, 0.678, 0.9435], ["O", "1a", 0.1498, 0.0395, 0.1947], ["O", "1a", 0.5214, 0.4858, 0.6837], ["O", "1a", 0.4903, 0.2165, 0.4125], ["O", "1a", 0.6211, 0.6725, 0.3305], ["O", "1a", 0.6591, 0.0794, 0.0567], ["O", "1a", 0.971, 0.624, 0.5826]], "relaxed_in": "r²SCAN", "starting_structure": "a calculated one from the Alexandria database"}, "ground_state": {"method": "r²SCAN", "program": "dft", "energy_above_hull_meV_per_atom": 137, "magnetic_order": "none"}, "run_times": {"this_property": ["HSE06 single point (12 atoms, 12 k-points): 12 s on 16 vCPUs (Intel Xeon).", "HSE06 DFPT permittivity and Born charges with their ground state (12 atoms, 12 k-points, further k-points of its own for the field's response): 57 s on 16 vCPUs (Intel Xeon).", "Together these used 18 vCPU-minutes."]}}